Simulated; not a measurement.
{"formula": "Cu5Sc5O13", "space_group": "P1", "property": "electric field gradients and quadrupole couplings", "method": {"name": "r²SCAN", "program": "dft", "known_error": "In our tests on 74 crystals, none a known magnet or with a U, 83 quadrupole couplings lay typically 10% from the measured ones, but small ones can be far off, and in four salts with nearly degenerate d orbitals Fe's Mössbauer splittings were mostly 1.6 to 3 times too large."}, "notes": ["The gradients are for atoms at rest. Vzz is the tensor's principal value of largest size. A coupling is the size of eQVzz/h, for the isotope's tabulated quadrupole moment Q (Stone, IAEA, INDC(NDS)-0833, 2021). A site's number counts its element's sites in the structure's order.", "The gradients are those of the magnetic state, whose order, uneven filling of the orbitals or slight distortion can give a site a gradient or an asymmetry that the structure's symmetry forbids. Where it makes a site's atoms differ, the largest is given. An NQR line leaves out the hyperfine field of that order, which would split it.", "The remaining notes are on the crystal's structure and ground state.", "r²SCAN can choose the wrong magnetic order, or give one to a crystal that really has none."], "caution": "Some of these results are doubtful; see the notes after them.", "values": {"sites": {"Cu1": {"Vzz_1e21_V_per_m2": -5.67, "asymmetry": 0.05, "Vzz_axis": "at 65° to its shortest bond (to O)", "isotope": "63Cu", "quadrupole_coupling_size_MHz": 30.2, "highest_NQR_line_MHz": 15.1}, "Cu2": {"Vzz_1e21_V_per_m2": -5.52, "asymmetry": 0.24, "Vzz_axis": "at 82° to its shortest bond (to O)", "isotope": "63Cu", "quadrupole_coupling_size_MHz": 29.4, "highest_NQR_line_MHz": 14.8}, "Cu3": {"Vzz_1e21_V_per_m2": 3.49, "asymmetry": 0.88, "Vzz_axis": "towards a neighbouring O", "isotope": "63Cu", "quadrupole_coupling_size_MHz": 18.5, "highest_NQR_line_MHz": 10.4}, "Cu4": {"Vzz_1e21_V_per_m2": -6.17, "asymmetry": 0.73, "Vzz_axis": "at 72° to its shortest bond (to O)", "isotope": "63Cu", "quadrupole_coupling_size_MHz": 32.8, "highest_NQR_line_MHz": 17.8}, "Cu5": {"Vzz_1e21_V_per_m2": -5.67, "asymmetry": 0.49, "Vzz_axis": "towards a neighbouring O", "isotope": "63Cu", "quadrupole_coupling_size_MHz": 30.2, "highest_NQR_line_MHz": 15.7}, "Sc1": {"Vzz_1e21_V_per_m2": 5.02, "asymmetry": 0.11, "isotope": "45Sc", "quadrupole_coupling_size_MHz": 26.7, "highest_NQR_line_MHz": 5.71}, "Sc2": {"Vzz_1e21_V_per_m2": 1.77, "asymmetry": 0.43, "isotope": "45Sc", "quadrupole_coupling_size_MHz": 9.42, "highest_NQR_line_MHz": 1.98}, "Sc3": {"Vzz_1e21_V_per_m2": -2.52, "asymmetry": 0.66, "isotope": "45Sc", "quadrupole_coupling_size_MHz": 13.4, "highest_NQR_line_MHz": 2.74}, "Sc4": {"Vzz_1e21_V_per_m2": 5.32, "asymmetry": 0.37, "isotope": "45Sc", "quadrupole_coupling_size_MHz": 28.3, "highest_NQR_line_MHz": 5.98}, "Sc5": {"Vzz_1e21_V_per_m2": 2.39, "asymmetry": 0.64, "isotope": "45Sc", "quadrupole_coupling_size_MHz": 12.7, "highest_NQR_line_MHz": 2.6}, "O1": {"Vzz_1e21_V_per_m2": 8.45, "asymmetry": 0.36, "isotope": "17O", "quadrupole_coupling_size_MHz": 5.23, "highest_NQR_line_MHz": 1.53}, "O2": {"Vzz_1e21_V_per_m2": 8.04, "asymmetry": 0.36, "isotope": "17O", "quadrupole_coupling_size_MHz": 4.98, "highest_NQR_line_MHz": 1.46}, "O3": {"Vzz_1e21_V_per_m2": -9.92, "asymmetry": 0.74, "isotope": "17O", "quadrupole_coupling_size_MHz": 6.14, "highest_NQR_line_MHz": 1.69}, "O4": {"Vzz_1e21_V_per_m2": 6.76, "asymmetry": 0.38, "isotope": "17O", "quadrupole_coupling_size_MHz": 4.18, "highest_NQR_line_MHz": 1.22}, "O5": {"Vzz_1e21_V_per_m2": 6.79, "asymmetry": 0.4, "isotope": "17O", "quadrupole_coupling_size_MHz": 4.2, "highest_NQR_line_MHz": 1.22}, "O6": {"Vzz_1e21_V_per_m2": -12.9, "asymmetry": 0.11, "isotope": "17O", "quadrupole_coupling_size_MHz": 7.98, "highest_NQR_line_MHz": 2.39}, "O7": {"Vzz_1e21_V_per_m2": 4.53, "asymmetry": 0.35, "isotope": "17O", "quadrupole_coupling_size_MHz": 2.81, "highest_NQR_line_MHz": 0.823}, "O8": {"Vzz_1e21_V_per_m2": 5.34, "asymmetry": 0.12, "isotope": "17O", "quadrupole_coupling_size_MHz": 3.31, "highest_NQR_line_MHz": 0.989}, "O9": {"Vzz_1e21_V_per_m2": 4.73, "asymmetry": 0.07, "isotope": "17O", "quadrupole_coupling_size_MHz": 2.93, "highest_NQR_line_MHz": 0.877}, "O10": {"Vzz_1e21_V_per_m2": 4.61, "asymmetry": 0.16, "isotope": "17O", "quadrupole_coupling_size_MHz": 2.85, "highest_NQR_line_MHz": 0.851}, "O11": {"Vzz_1e21_V_per_m2": -11.1, "asymmetry": 0.54, "isotope": "17O", "quadrupole_coupling_size_MHz": 6.86, "highest_NQR_line_MHz": 1.96}, "O12": {"Vzz_1e21_V_per_m2": 3.94, "asymmetry": 0.57, "isotope": "17O", "quadrupole_coupling_size_MHz": 2.44, "highest_NQR_line_MHz": 0.693}, "O13": {"Vzz_1e21_V_per_m2": 4.57, "asymmetry": 0.5, "isotope": "17O", "quadrupole_coupling_size_MHz": 2.83, "highest_NQR_line_MHz": 0.812}}}, "structure": {"cell": {"a": 5.748, "b": 5.948, "c": 8.702, "alpha": 71.32, "beta": 70.71, "gamma": 81.2}, "sites": [["Cu", "1a", 0, 0, 0], ["Cu", "1a", 0.16, 1.0007, 0.6283], ["Cu", "1a", 0.3537, 0.0085, 0.2411], ["Cu", "1a", 0.5577, 1, 0.8449], ["Cu", "1a", 0.7501, 0.0157, 0.4428], ["Sc", "1a", 0.0619, 0.5141, 0.3305], ["Sc", "1a", 0.2613, 0.4582, 0.9442], ["Sc", "1a", 0.4607, 0.5545, 0.524], ["Sc", "1a", 0.6643, 0.5118, 0.1282], ["Sc", "1a", 0.8616, 0.4602, 0.7379], ["O", "1a", 0.1625, 0.67, 0.7115], ["O", "1a", 0.1643, 0.3328, 0.5536], ["O", "1a", 0.2903, 0.0557, 0.0381], ["O", "1a", 0.3415, 0.3321, 0.1846], ["O", "1a", 0.3866, 0.6872, 0.2847], ["O", "1a", 0.4232, 0.9568, 0.446], ["O", "1a", 0.5272, 0.3358, 0.7482], ["O", "1a", 0.5726, 0.6648, 0.8963], ["O", "1a", 0.7424, 0.3426, 0.3713], ["O", "1a", 0.813, 0.6899, 0.4996], ["O", "1a", 0.8956, 0.0486, 0.8035], ["O", "1a", 0.9147, 0.3235, 0.979], ["O", "1a", 0.9911, 0.6703, 0.0928]], "relaxed_in": "r²SCAN", "starting_structure": "a calculated one from the Materials Project"}, "ground_state": {"method": "r²SCAN", "program": "dft", "energy_above_hull_meV_per_atom": 59, "magnetic_order": "ferrimagnetic"}, "notes_on_the_results": {"notes": ["By Löwdin's projections, Cu1's d orbitals hold 9.28 electrons, and dxy + dx²−y² − (dxz + dyz)/2 − dz² is −0.46, with z along the axis of Vzz; Cu4's d orbitals hold 9.29 electrons, and dxy + dx²−y² − (dxz + dyz)/2 − dz² is −0.45, with z along the axis of Vzz; Cu5's d orbitals hold 9.44 electrons, and dxy + dx²−y² − (dxz + dyz)/2 − dz² is +0.31, with z along the axis of Vzz. These counts move charge from anions to cations, so they compare only between sites with like neighbours, and to about 0.03 electron. A positive imbalance makes Vzz more positive, but uneven p orbitals, which aren't counted, often outweigh it.", "Where the asymmetry is near 1, Vzz's sign and axis say little.", "The remaining notes are on the crystal's structure and ground state.", "Without a U, the gap in r²SCAN of a compound with moments on an open d shell can be several times too narrow."]}, "run_times": {"this_property": ["r²SCAN single point with electric field gradients (23 atoms, 432 k-points, spin-polarised): 5.3 min on 16 vCPUs (AMD EPYC).", "r²SCAN single point (23 atoms, 432 k-points, spin-polarised): 7.7 min on 16 vCPUs (AMD EPYC).", "Together these used 3.5 vCPU-hours."]}}